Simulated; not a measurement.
{"formula": "Ta3N5", "space_group": "Cmcm", "property": "the electronic and static permittivities, Born charges and optical vibrations at Γ", "method": {"name": "the dielectric response, starting from the crystal as relaxed in revPBE+D3", "program": "our DFT code", "run_in": "revPBE+D3", "as_run": ["Our DFT code calculated the response to a field and the vibrations at Γ by perturbation theory in revPBE+D3, for the relaxed crystal. The k-mesh may be coarse for the vibrations. It wasn't refined further, since a small error in their forces would change the static permittivity by under 4%."], "by_quantity": ["birefringence: revPBE+D3, of the electrons alone, at long wavelengths; in size", "refractive index: revPBE+D3, of the electrons alone, at long wavelengths"], "in_general": "Perturbation theory gives the electronic permittivity and, except in most magnets, the Born charges. Where it can't take the ground state's functional, another stands in. Harmonic vibrations give the ions' part. Against measurements, r²SCAN's electronic permittivity was typically 5% off (HSE06's 2%), at worst 31% high or 66% low, and the top frequency 3%. Across 120 crystals, r²SCAN's static permittivity was typically 4% off below 20, and 21% above. Our DFT code gives the electrons' response and force constants. A repeat uses VASP. Our own scripts take slopes where runs give only forces or Berry phases, impose symmetry and sum rules, find the modes, and apply Gonze and Lee's formulas."}, "notes": ["Our DFT code calculated the response to a field and the vibrations at Γ by perturbation theory in revPBE+D3, for the relaxed crystal. The k-mesh may be coarse for the vibrations. It wasn't refined further, since a small error in their forces would change the static permittivity by under 4%."], "values": {"electronic_permittivity": 10.5, "static_permittivity": 43.0, "refractive_index": 3.24, "birefringence": 0.108, "lowest_optical_vibration_at_Γ_in_cm⁻¹": 84, "highest_vibration_at_Γ_without_the_longitudinal_shift_in_cm⁻¹": 893, "highest_vibration_at_Γ_with_the_longitudinal_shift_in_cm⁻¹": 947}, "structure": {"cell": {"a": 3.883, "b": 10.232, "c": 10.258}, "sites": [["Ta", "4c", 0, 0.1984, 0.25], ["Ta", "8f", 0, 0.1334, 0.5596], ["N", "4c", 0, 0.7636, 0.25], ["N", "8f", 0, 0.0469, 0.1202], ["N", "8f", 0, 0.3098, 0.0732]], "relaxed_in": "revPBE+D3", "starting_structure": "a measured one from the Crystallography Open Database"}, "notes_on_the_results": {"notes": ["Electronic permittivity ε∞, with the ions held: 10.80 along a, 10.59 along b and 10.10 along c, with a mean of 10.50. Well below the gap and above the vibrations, the mean gives a refractive index of 3.240, and the birefringence is 0.108.", "Born charges in e, as means over directions: Ta1 +7.53 (principal values +6.68, +7.18 and +8.74), Ta2 +6.92 (principal values +5.53, +7.30 and +7.92), N1 −4.39 (principal values −6.42, −4.11 and −2.66), N2 −4.06 (principal values −6.90, −4.23 and −1.06), N3 −4.42 (principal values −6.62, −3.60 and −3.05).", "Static permittivity, with the ions free and the cell held: 34.8 along a, 39.4 along b and 54.9 along c, with a mean of 43.0. Of the 32.5 that the ions add to the mean, 6.82 comes from the vibration at 316 cm⁻¹ (kinetic energy 91% N), 6.66 from that at 477 cm⁻¹ (94% N) and 6.12 from that at 268 cm⁻¹ (87% N and 13% Ta). The lowest vibration that adds 0.1 or more is at 90 cm⁻¹ (93% Ta), and adds 2.71. The polar vibrations' mean frequency, weighted by what each adds and taken over inverse squares, is 225 cm⁻¹.", "Optical vibrations at Γ, without the longitudinal shift, run from 84 to 893 cm⁻¹, and number 45. The lowest one's kinetic energy is 92% Ta, and the highest one's 100% N. With the field that a long polar wave brings, the highest frequency in any direction is 947 cm⁻¹."]}, "run_times": {"this_calculation": ["Our DFT code, revPBE+D3 DFPT Γ-point phonons, permittivity and Born charges with their ground state (16 atoms, 80 k-points, 605-point k-mesh for the density and further k-points of its own for the field's response): 95 s on 16 vCPUs (Intel Xeon)."]}}